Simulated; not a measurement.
{"formula": "La3PdIn5", "space_group": "P-62m", "property": "electric field gradients and quadrupole couplings", "method": {"name": "r²SCAN", "program": "our DFT code", "known_error": "In our tests on 74 crystals, 83 quadrupole couplings of various elements lay typically 10% from the measured ones, and within 25% four times in five, though small ones can be far off."}, "notes": ["The gradients are for atoms at rest. Vzz is the tensor's principal value of largest size. A coupling is the size of eQVzz/h, for the isotope's tabulated quadrupole moment Q (Stone, IAEA, INDC(NDS)-0833, 2021). A site's number counts its element's sites in the structure's order.", "Spin–orbit coupling is left out, which can move the gradients at and beside In. In our tests it moved some heavy elements' by next to nothing, and Bi's in Bi₂Se₃ by over half.", "The gradient at Pd is what is left of large parts that cancel. In our repeats of gradients over 0.3 × 10²¹ V/m² that passed our other checks, our DFT code's and VASP's sizes differed by over a quarter at 3 of 36 sites of Pd and 12 of 55 of Pt."], "caution": "Some of these results are doubtful; see the notes after them.", "structure": {"cell": {"a": 7.71, "c": 4.722}, "sites": [["La", "3f", 0.3974, 0, 0], ["Pd", "1a", 0, 0, 0], ["In", "2d", "1/3", "2/3", 0.5], ["In", "3g", 0.765, 0, 0.5]], "relaxed_in": "r²SCAN", "starting_structure": "a guess, made by putting other elements into another crystal's structure, and relaxing or resizing it with learned potentials"}, "values": {"sites": {"La": {"Vzz_1e21_V_per_m2": -6.4, "asymmetry": 0.13, "isotope": "139La", "quadrupole_coupling_size_MHz": 31.9, "highest_NQR_line_MHz": 6.82}, "Pd": {"Vzz_1e21_V_per_m2": -0.38, "asymmetry": 0.0, "isotope": "105Pd", "quadrupole_coupling_size_MHz": 6.03, "highest_NQR_line_MHz": 1.81}, "In1": {"Vzz_1e21_V_per_m2": -17.0, "asymmetry": 0.0, "Vzz_axis": "along c", "isotope": "115In", "quadrupole_coupling_size_MHz": 317, "highest_NQR_line_MHz": 52.8}, "In2": {"Vzz_1e21_V_per_m2": -9.15, "asymmetry": 0.76, "Vzz_axis": "along c", "isotope": "115In", "quadrupole_coupling_size_MHz": 171, "highest_NQR_line_MHz": 27.1}}}, "ground_state": {"method": "r²SCAN", "program": "our DFT code", "energy_above_hull_meV_per_atom": 0, "magnetic_order": "none"}, "notes_on_the_results": {"notes": ["By Löwdin's projections, In1's p orbital along the axis of Vzz holds 0.93 electrons, and the two across it 0.70 each on average; In2's p orbital along the axis of Vzz holds 0.86 electrons, and the two across it 0.67 each on average. These counts move charge from anions to cations, so they compare only between sites with like neighbours, and to about 0.03 electron. In our tests such counts followed large changes of a gradient, but not always those of about 10%.", "At La and Pd, a coarser mesh of k-points may change the gradient by up to a quarter, or by 0.04 × 10²¹ V/m² where it is small."]}, "run_times": {"this_property": ["Our DFT code, r²SCAN single point with electric field gradients (9 atoms, 2,057 k-points): 27 s on 16 vCPUs (AMD EPYC).", "Our DFT code, r²SCAN single point with electric field gradients (9 atoms, 1,134 k-points): 49 s on 4 vCPUs (AMD EPYC).", "Our DFT code, r²SCAN single point (9 atoms, 539 k-points): 40 s on 4 vCPUs (AMD EPYC).", "Together these used 13 vCPU-minutes."]}}